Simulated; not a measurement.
{"formula": "LaCu2In", "space_group": "Fm-3m", "property": "Bader charges", "method": {"name": "r²SCAN, with Bader's analysis of the density", "program": "our DFT code", "known_error": "In our tests on over 100 crystals, our DFT code's and VASP's mean charges of an element differed by 0.01 e in the median, and by about 0.3 e at most, in perchlorates, where our DFT code's match a calculation with all the electrons."}, "notes": ["A Bader charge is not an oxidation state: in a salt it's usually smaller, and in an alloy it also counts how the atoms share the space.", "Our own script averages the atoms' charges, and gives any maximum of the density on a bond between two like atoms of a non-metal or metalloid to those atoms.", "Electrons between the atoms, as in an electride, count as an atom's unless the density has a maximum there.", "The remaining notes are on the crystal's structure and ground state.", "A real form can lie above another if it is made at high pressure or temperature. DFT can also misrank two forms, as r²SCAN puts rutile above anatase, and hcp Co above bcc."], "values": {"mean_charges_e": {"La": 1.31, "Cu": -0.55, "In": -0.22}, "mean_basin_volumes_Å3": {"La": 21.0, "Cu": 18.1, "In": 23.2}}, "structure": {"cell": {"a": 6.852}, "sites": [["La", "4a", 0, 0, 0], ["Cu", "8c", 0.25, 0.25, 0.25], ["In", "4b", 0.5, 0.5, 0.5]], "relaxed_in": "r²SCAN", "starting_structure": "a measured one from the Crystallography Open Database"}, "ground_state": {"method": "r²SCAN", "program": "our DFT code", "energy_above_hull_meV_per_atom": 67, "magnetic_order": "none"}, "notes_on_the_results": {"notes": ["The remaining notes are on the crystal's structure and ground state.", "Another structure of this formula, one from Alexandria in space group Pmma, lies 32 meV per atom below the crystal."]}, "run_times": {"this_property": ["Our DFT code, r²SCAN single point with Bader charges (4 atoms, 14×14×14 k-mesh): 8 s on 4 vCPUs (AMD EPYC)."]}}